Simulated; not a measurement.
{"formula": "K2Sr3I8", "space_group": "C2/m", "property": "orbital make-up of the electronic states", "method": {"name": "r²SCAN+rVV10, with Löwdin's projections of the states", "program": "our DFT code", "known_error": "In our tests on 61 crystals, our DFT code and VASP agreed within 0.05 eV on a centre and 1 point on a share nine times in ten, but another choice of orbitals often changes a share by 10 to 60% of itself, and typically moves a centre by 0.1 eV, or by 0.3 for an early metal's d and 0.7 for a metal's p."}, "notes": ["Our DFT code projects the states on free atoms' orbitals, made orthogonal by Löwdin's method, and our own script averages over energy, so counts and shares are approximate.", "A shell's centre is the mean energy of the middle 80% of its filled states, over all its element's atoms, and its marks are the means around their 10% and 90% points. Its count includes its share of the bonds, so a formally empty shell has one too.", "Energies are from the valence-band top, and states are counted down to −17 eV. A shell may have gaps between its marks, so its centre is a mean and needn't be a level. Weight in a distant band can pull a mark far out, and the centre too.", "The shares of the highest filled and the lowest empty state are means over any states that are degenerate with them. Those within 0.3 eV can differ, since a flatter band nearby can outweigh that state.", "The rest of the states lies in shells that aren't named, such as most elements' outer s, or in no orbital, as between the atoms. At the lowest empty state it is so large that the named shells are a poor description. Most metals' empty p shells aren't projected on, so their neighbours' counts and shares take in part of that weight.", "The empty d shell of Sr is projected on for the shares, and not for the counts.", "The d shell of Sr is wide enough to take in part of the neighbours' states, so its weight in the filled states can be too high.", "These states are calculated without spin–orbit coupling, which would split I 5p.", "The remaining notes are on the crystal's structure and ground state.", "The gap of a halide in r²SCAN+rVV10 is typically 25 to 35% too narrow, by our tests.", "With spin–orbit coupling a gap in r²SCAN+rVV10 is usually too narrow, so it needn't be nearer the real one than the gap without."], "structure": {"cell": {"a": 17.242, "b": 9.481, "c": 8.135, "beta": 108.51}, "sites": [["K", "4i", 0.2616, 0, 0.8404], ["Sr", "2a", 0, 0, 0], ["Sr", "4h", 0, 0.2603, 0.5], ["I", "4i", 0.1112, 0, 0.4121], ["I", "4i", 0.3802, 0, 0.5653], ["I", "8j", 0.1144, 0.2381, 0.9051]], "relaxed_in": "r²SCAN+rVV10", "starting_structure": "a calculated one from the Alexandria database"}, "values": {"filled_shells": {"K 3p": {"electrons_per_atom": 6.0, "centre_eV": -12.53, "lower_mark_eV": -12.6, "upper_mark_eV": -12.5}, "I 5p": {"electrons_per_atom": 5.7, "centre_eV": -0.89, "lower_mark_eV": -1.7, "upper_mark_eV": -0.2}}, "shares_within_0.3_eV_of_the_valence_band_top_percent": {"I 5p": 97, "Sr 4d": 2, "the rest": 1}, "shares_within_0.3_eV_of_the_conduction_band_bottom_percent": {"Sr 4d": 75, "I 5p": 5, "the rest": 19}, "shares_of_the_highest_filled_state_percent": {"I 5p": 98, "Sr 4d": 1, "the rest": 1}, "shares_of_the_lowest_empty_state_percent": {"Sr 4d": 23, "the rest": 77}}, "ground_state": {"method": "r²SCAN+rVV10", "program": "our DFT code", "energy_above_hull_meV_per_atom": 41, "magnetic_order": "none"}, "notes_on_the_results": {"notes": ["The highest energy at which K 3p holds most of the states is −12.48 eV, and the next band begins 1.10 eV above that."]}, "run_times": {"this_property": ["Our DFT code, r²SCAN+rVV10 single point with density of states, 2 runs (13 atoms, 36 k-points, 392-point k-mesh for the density of states): 42 to 62 s each on 16 vCPUs.", "Of these, the runs added for the analysis of the shells (methods run: r²SCAN+rVV10) used 11 vCPU-minutes.", "Of these, the runs added for the analysis of the band edges (methods run: r²SCAN+rVV10) used 17 vCPU-minutes.", "A calculation may also rest on runs that weren't added for it."]}}